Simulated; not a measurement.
{"formula": "CaAg5Ga7", "space_group": "Imm2", "property": "relaxed structure and formation energy", "method": {"name": "r²SCAN", "program": "dft", "known_error": "On alloys and other crystals with few anions or none in our tests, it missed measured formation enthalpies by 0.05 eV per atom and volumes by 1.5% on average. Its competing phases and elements may have used any of our builds. Put on one zero, their energies agreed within 0.13 meV per atom in nine of ten, but about one magnetic run in fifty ended in another state."}, "notes": ["A learned potential took the relaxation's first steps, and DFT finished it. No distortion of lower symmetry was looked for, except any that an order of spins or orbitals brings, so the crystal may be unstable against one.", "The hull is built from a list of measured and predicted phases of these elements, in the same method. Most of those were relaxed by a learned potential and then loosely by DFT, which in a few left the potential's cell as it was.", "In our tests the cohesive energies of 22 transition metals missed by 0.4 eV per atom on average, and a compound carries its elements' errors in proportion.", "The states at the Fermi level are averaged over about 0.1 eV.", "A label such as Ag1 counts that element's sites, in the structure's order.", "The formation energy is relative to fcc Ca, fcc Ag and α-Ga.", "Our list of phases has no other structure of this formula, so none was compared."], "structure": {"cell": {"a": 5.623, "b": 9.308, "c": 9.035}, "sites": [["Ca", "2a", 0, 0, 0], ["Ag", "2b", 0, 0.5, 0.2877], ["Ag", "8e", 0.249, 0.2559, 0.7457], ["Ga", "2a", 0, 0, 0.3585], ["Ga", "2a", 0, 0, 0.6463], ["Ga", "2b", 0, 0.5, 0.728], ["Ga", "4d", 0, 0.2898, 0.4942], ["Ga", "4d", 0, 0.3552, 0.0046]], "relaxed_in": "r²SCAN", "before_relaxation": {"source": "a calculated one from the Alexandria database", "space_group": "Imm2", "cell": {"a": 5.623, "b": 9.562, "c": 9.133}, "sites": [["Ca", "2a", 0, 0, 0], ["Ag", "2b", 0, 0.5, 0.2859], ["Ag", "8e", 0.2495, 0.2566, 0.7465], ["Ga", "2a", 0, 0, 0.3614], ["Ga", "2a", 0, 0, 0.6487], ["Ga", "2b", 0, 0.5, 0.7215], ["Ga", "4d", 0, 0.2978, 0.4944], ["Ga", "4d", 0, 0.3559, 0.0048]]}}, "values": {"formation_energy_eV_per_atom": -0.097, "energy_above_hull_meV_per_atom": 72, "cohesive_energy_eV_per_atom": 2.89, "band_gap_eV": 0.0, "states_at_fermi_level_per_eV_per_atom": 0.27, "unenhanced_sommerfeld_coefficient_mJ_per_K2_per_mol_of_atoms": 0.63, "density_g_per_cm3": 7.5, "volume_Å3_per_atom": 18.19, "magnetic_order": "none", "dimensions_of_bonding": 3, "is_polar": true, "nearest_neighbours_Å": {"Ga–Ga": 2.6, "Ag–Ga": 2.67, "Ca–Ga": 3.2}, "neighbours": {"Ca": "10 Ga at 3.20 to 3.49 Å and 10 Ag (2 at 3.40, 4 at 3.48 and 4 at 3.59 Å)", "Ag1": "6 Ga (2 at 2.70, 2 at 2.89 and 2 at 3.09 Å), 4 Ag at 2.79 Å and 2 Ca at 3.40 Å [distorted icosahedron]", "Ag2": "7 Ga at 2.67 to 2.91 Å, 3 Ag (1 at 2.79, 1 at 2.80 and 1 at 2.82 Å) and 2 Ca at 3.48 and 3.59 Å [icosahedron]", "Ga1": "5 Ga (1 at 2.60, 2 at 2.96 and 2 at 3.05 Å), 4 Ag at 2.86 Å and 1 Ca at 3.24 Å", "Ga2": "3 Ga (1 at 2.60 and 2 at 3.03 Å), 6 Ag (4 at 2.91 and 2 at 3.09 Å) and 1 Ca at 3.20 Å", "Ga3": "4 Ag at 2.67 Å, 6 Ga (2 at 2.84, 2 at 2.88 and 2 at 3.05 Å) and 2 Ca at 3.49 Å", "Ga4": "5 Ag (4 at 2.69 and 1 at 2.70 Å), 5 Ga at 2.88 to 3.12 Å and 2 Ca at 3.43 Å", "Ga5": "4 Ga (1 at 2.70, 1 at 2.84 and 2 at 3.12 Å), 5 Ag (2 at 2.79, 2 at 2.88 and 1 at 2.89 Å) and 1 Ca at 3.31 Å"}, "lowest_mixture_of_other_formulas": [{"formula": "Ag3Ga", "space_group": "R3", "share_of_atoms": 0.513, "formation_energy_eV_per_atom": -0.014, "structure_is_by_analogy": true}, {"formula": "CaGa4", "space_group": "I4/mmm", "share_of_atoms": 0.385, "formation_energy_eV_per_atom": -0.422, "structure_is_from": "the Materials Project"}, {"formula": "Ga", "share_of_atoms": 0.103}], "energy_above_that_mixture_meV_per_atom": 72}, "notes_on_the_results": {"notes": ["No lower state came from starting with parallel spins."]}, "run_times": {"relaxation_and_ground_state": ["The learned potential PET-MAD, first guess at the structure, which DFT may not use (13 atoms): 9 s on 4 vCPUs (AMD EPYC).", "r²SCAN single point, 2 runs (13 atoms): 32 s (160 k-points, light settings) and 39 s (45 k-points, spin-polarised) on 4 vCPUs (Intel Xeon).", "r²SCAN single point, 3 runs (13 atoms): from 7 s (160 k-points, spin-polarised, light settings) to 48 s (384 k-points) on 16 vCPUs, summing to 73 s.", "r²SCAN relaxation, 2 runs (13 atoms): 16 s (160 k-points, 6 steps) and 26 s (384 k-points, 4 steps) on 16 vCPUs (Intel Xeon).", "r²SCAN single point with band energies (13 atoms, 180 k-points, bands at 182 k-points): 22 s on 16 vCPUs (AMD EPYC).", "Together these used 42 vCPU-minutes."]}}